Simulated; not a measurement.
{"formula": "Ba6Pt2Ag", "space_group": "R3", "property": "plasma frequency and Fermi velocity", "method": {"name": "r²SCAN", "program": "The DFT code and BoltzTraP2 26.3.1", "known_error": "In our tests on 28 metals, its plasma frequencies missed the measured ones by 13% in the median and were mostly too high, most of all in the magnets Fe and FeSn, at 1.7 and 2.6 times the measured."}, "notes": ["BoltzTraP2 interpolated the bands from 604 irreducible k-points. The sums over the Fermi surface are at 300 K, without spin–orbit coupling. The plasma frequency is Drude's, unscreened. All electrons are taken to have one mean free path λ, which isn't calculated. Correlations that make electrons heavier are left out."], "structure": {"cell": {"a": 8.02, "c": 22.714}, "sites": [["Ba", "9b", -0.0004, 0.3472, 0], ["Ba", "9b", 0.002, 0.7008, 0.4984], ["Pt", "3a", 0, 0, 0.4093], ["Pt", "3a", 0, 0, 0.5885], ["Ag", "3a", 0, 0, 0.0847]], "relaxed_in": "r²SCAN", "starting_structure": "a calculated one from the Alexandria database"}, "values": {"plasma_frequency_eV": 1.81, "rms_fermi_velocity_1e5_m_per_s": 2.6, "resistivity_times_mean_free_path_1e-16_ohm_m2": 42.3, "lowest_plasma_frequency_eV": 1.66, "highest_plasma_frequency_eV": 2.07, "resistivity_times_mean_free_path_along_best_axis_1e-16_ohm_m2": 33.0, "resistivity_times_mean_free_path_along_worst_axis_1e-16_ohm_m2": 49.3}, "ground_state": {"method": "r²SCAN", "program": "dft", "energy_above_hull_meV_per_atom": 44, "magnetic_order": "none"}, "notes_on_the_results": {"notes": ["The plasma frequency is 1.66 eV in the ab plane and 2.07 along c, with a root mean square of 1.81. On their own k-mesh, these sums have 0.86 states per eV and atom at the Fermi level.", "The resistivity times λ is 49.3 × 10⁻¹⁶ Ω m² in the ab plane and 33.0 along c, with a harmonic mean of 42.3."]}, "run_times": {"this_property": ["r²SCAN single point with band energies, 7 runs (9 atoms, 100 k-points): from 10 s (bands at 36 k-points) to 54 s (bands at 604 k-points) on 16 vCPUs (AMD EPYC), summing to 3.8 min.", "BoltzTraP2, band interpolation and Boltzmann transport, 4 runs (9 atoms, 5 bands): from 3 s (36 irreducible k-points) to 3 s (604 irreducible k-points) on 4 vCPUs (AMD EPYC), summing to 12 s.", "Together these used 62 vCPU-minutes."]}}